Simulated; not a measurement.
{"formula": "CuCl", "space_group": "Pa-3", "property": "Seebeck coefficient against doping and temperature", "of": {"carriers": "holes"}, "method": {"name": "Boltzmann equation at a constant relaxation time, on r²SCAN's bands with spin–orbit coupling", "program": "The DFT code and BoltzTraP2 26.3.1", "known_error": "In our tests on 18 doped crystals with gaps under 1 eV in r²SCAN, it missed 76 measured coefficients by 24 μV/K in the median, and nine in ten by under 100."}, "notes": ["BoltzTraP2 interpolated the bands from 37 k-points that symmetry leaves distinct, and misses further points near the edges by about 5 meV.", "Each mass is that of one parabolic band with as many holes and the same conductivity or Seebeck coefficient. Those are of the holes alone, and count the undoped crystal's own among them.", "While one sign of carrier conducts, the coefficient depends on how the relaxation time changes with energy, and not on its length. The second set of values has scattering in proportion to the density of states, which in doped crystals missed measurements by more, nearly always falling short, and sometimes had the wrong sign.", "Doping only moves the Fermi level in the static crystal's bands, which is crude at 10²¹ per cm³. Phonon drag and polarons are left out, and whether the crystal can be so doped or so heated isn't calculated.", "The remaining notes are on the crystal's structure and ground state.", "Another structure of this formula, one from Alexandria in space group I4/m, lies 49 meV per atom below the crystal.", "A real form can lie above another if it is made at high pressure or temperature. DFT can also misrank two forms, as r²SCAN puts rutile above anatase, and hcp Co above bcc.", "r²SCAN binds monovalent Cu in halides too weakly against divalent Cu and the metal, by 0.3 to 0.5 eV for each Cu atom in our tests against measurement. So it makes the real CuCl, CuBr and CuI unstable, and halides with less Cu too stable.", "r²SCAN puts Cu's and Ag's filled d levels too high, so such a compound's gap is typically 1 to 2 eV too narrow, and can close."], "caution": "Some of these results are doubtful; see the notes after them.", "values": {"net_doping_per_cm3": [1e+18, 1e+19, 1e+20, 1e+21], "seebeck_coefficient_microvolt_per_K": {"300 K": [676, 479, 294, 152], "600 K": [756, 603, 407, 218], "900 K": [-360, 393, 448, 256]}, "seebeck_coefficient_with_scattering_by_density_of_states_microvolt_per_K": {"300 K": [548, 352, 171, 69], "600 K": [-332, 467, 301, 134], "900 K": [-444, -540, 174, 184]}, "conductivity_over_relaxation_time_1e18_per_ohm_m_s": {"300 K": [0.0075, 0.074, 0.72, 6.6], "600 K": [0.006, 0.058, 0.58, 5.4], "900 K": [0.072, 0.057, 0.45, 4.3]}, "undoped_seebeck_coefficient_microvolt_per_K": {"600 K": -590, "900 K": -401}, "undoped_seebeck_coefficient_with_scattering_by_density_of_states_microvolt_per_K": {"600 K": -641, "900 K": -409}, "undoped_conductivity_over_relaxation_time_1e18_per_ohm_m_s": {"600 K": 0.004, "900 K": 0.1}, "undoped_carriers_of_each_sign_per_cm3": {"600 K": 4.1e+16, "900 K": 1.1e+18}, "fermi_level_below_the_valence_band_top_eV": {"300 K": [-0.13, -0.07, 0.0, 0.08], "600 K": [-0.34, -0.22, -0.1, 0.03], "900 K": [-0.53, -0.4, -0.22, -0.03]}, "conductivity_mass_in_electron_masses": {"300 K": [3.8, 3.8, 3.9, 4.3], "600 K": [4.9, 4.9, 4.9, 5.2], "900 K": [6.2, 6.2, 6.3, 6.6]}, "seebeck_mass_in_electron_masses": {"300 K": [4.1, 4.2, 4.5, 6.2], "600 K": [5.4, 5.5, 5.5, 5.6], "900 K": [5.2, 5.2, 5.2, 5.1]}, "highest_power_factor_over_relaxation_time_1e10_W_per_m_K2_s": {"300 K": 15, "600 K": 26, "900 K": 28}, "doping_at_that_power_factor_per_cm3": {"300 K": 1e+21, "600 K": 1e+21, "900 K": 1e+21}, "seebeck_coefficient_at_that_power_factor_microvolt_per_K": {"300 K": 152, "600 K": 218, "900 K": 256}, "gap_of_these_bands_eV": 0.79}, "structure": {"cell": {"a": 6.513}, "sites": [["Cu", "8c", 0.1188, 0.1188, 0.1188], ["Cl", "8c", 0.3432, 0.3432, 0.3432]], "relaxed_in": "r²SCAN", "starting_structure": "a calculated one from the Materials Project"}, "ground_state": {"method": "r²SCAN", "program": "dft", "energy_above_hull_meV_per_atom": 77, "magnetic_order": "none"}, "notes_on_the_results": {"notes": ["The undoped crystal's own electrons and holes change the coefficient by 10 μV/K or more up to 10¹⁸ per cm³ at 600 K and up to 10¹⁹ at 900 K, and the second set's often at heavier doping and lower temperature too. Those values, of which some even have their sign reversed, hang on the gap, and on giving electrons and holes the same relaxation time. r²SCAN usually makes a gap too narrow. HSE06 gives these bands a gap of 2.13 eV.", "The bands have a gap of 0.79 eV, against a gap of 0.85 eV without spin–orbit coupling.", "Within 0.3 eV of their top, the valence bands have maxima at Γ (one valley), at Γ (one valley, shared by 2 bands, 0.08 eV lower), at a point near k = (0.5, 0.2, 0) (6 valleys, 0.18 eV lower) and at X (3 valleys, 0.26 eV lower). Here k is in the reciprocal axes of the conventional cell. Valleys with a barrier of under 15 meV between them count as one.", "The undoped values hang on the gap, and the coefficient above all on the assumption that electrons and holes have the same relaxation time. At 600 K they hold only for a perfect crystal, since a real one's defects can outnumber so few carriers. At 300 K the gap is too wide for the sums to give them.", "The highest power factor is sought among the dopings of 10¹⁷ to 10²¹ per cm³ that give the coefficient the carriers' own sign, and leave the Fermi level within 0.5 eV of the gap. At 300, 600 and 900 K it is still rising at one of those limits."]}, "run_times": {"this_property": ["r²SCAN+SOC single point with band energies, 3 runs (16 atoms, 5×5×5 k-mesh): from 16 s (bands at 15 k-points) to 36 s (bands at 31 k-points) on 16 vCPUs (Intel Xeon), summing to 69 s.", "BoltzTraP2, band interpolation and Boltzmann transport (16 atoms, 21 bands, 37 irreducible k-points): 5 s on 4 vCPUs (AMD EPYC).", "BoltzTraP2, band interpolation and search for valleys (16 atoms, 21 bands, 37 irreducible k-points): 3 s on 4 vCPUs (AMD EPYC).", "Together these used 19 vCPU-minutes."]}}